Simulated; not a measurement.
{"reaction": "InH2(OEt) → InH2(OH) + C2H4", "what": "Loss of an alkene from OEt in ethoxodihydridoindium, in the gas", "ligands": {"OEt": "ethoxo", "OH": "hydroxo"}, "about": "Each species is calculated as one uncharged molecule in vacuum, in its lowest form found, whatever its form in a real solid, liquid or vapour. Molecules are chosen to fill series, and some have never been made.", "series": ["Loss of an alkene from OEt in MH2(OEt), in the gas", "Loss of an alkene from X in InH2X, in the gas", "Loss of an alkene from OEt in In(OEt)Z2, in the gas"], "method": {"program": "The DFT code, in Gaussian basis sets, with all electrons and scalar relativity (X2C).", "structures": "Shapes, conformers and spins were searched with the learned potential OrbMol-v2. The lowest few of each spin were then relaxed in PBE0-D3(BJ), which also gave the harmonic vibrations. That used x2c-TZVPPall on C and H, and the energies' basis on other atoms.", "energies": "Single points on those structures, each with a search for lower electronic states, in x2c-TZVPPall (quadruple zeta from K on) with added diffuse functions, and with no counterpoise correction. Open shells are unrestricted, and so is a singlet where that lowers it. Each species has the spin that is lowest in ωB97M-V, which is the main method. ωB97M(2) is a double hybrid.", "CCSD(T)": "On restricted Hartree–Fock orbitals, in x2c-TZVPPall, plus MP2's change on going to x2c-QZVPPall with added diffuse functions. Hf to Hg instead have cc-pwCVTZ-PP and cc-pwCVQZ-PP, with core potentials. The valence is correlated, with any shells just under it, and the rest is frozen. It isn't extrapolated to a complete basis.", "thermal_terms": "An ideal gas at 1 bar, of rigid rotors with PBE0-D3(BJ)'s unscaled harmonic vibrations. The entropy of modes under about 100 cm⁻¹ is damped by Grimme's formula. Only one conformer counts, so entropies and free energies of floppy molecules are rough. All the methods share these terms, and the spin–orbit shift.", "charges_and_bond_orders": "Intrinsic charges and spin populations come from the DFT code's own form of intrinsic atomic orbitals, and bond orders are Wiberg–Mayer indices in similar orbitals.", "spin_orbit_coupling": "Its shift is that of self-consistent two-component PBE0, in a triple-zeta basis with spin–orbit core potentials on heavy atoms. A light degenerate radical has its first-order lowering instead, and a free F, Cl or Br atom has its hydride's shift plus that lowering (an atom's from the DFT code's built-in PBE atom)."}, "check_against_measurements": "This kind of step is unchecked, as the check had no such case. On 16 measured enthalpies of reductive elimination (of H2, CH4, SiH4 or a halogen, mostly from groups 13 and 14), ωB97M-V is off by a mean of 11 kJ/mol (3.7%), and passes the marks that were set beforehand.", "check_of_the_search": "Of 139 random reactions that were searched again, with 2.5 times the effort and other random starts, 0 of 263 species and 2 of 32 saddles came out over 4 kJ/mol lower. The largest fall in a barrier was 41 kJ/mol (13%). The reaction enthalpies moved by a mean of 0.1 kJ/mol (0.04%). That leaves out 1 whose repeat hadn't ended.", "products_less_reactants": {"enthalpy_at_298_K_kJ_per_mol": {"ωB97M-V": 51.2, "PBE0-D3(BJ)": 64.8, "r²SCAN-D4": 59.0, "ωB97M(2)": 53.0, "CCSD(T)": 47.6}, "agreement": "The 5 values agree on its sign. They span 17 kJ/mol, or 33% of ωB97M-V's.", "its_parts_kJ_per_mol": {"ωB97M-V electronic energy": 62.4, "spin–orbit shift": 0.0, "PBE0-D3(BJ) zero-point energy": -14.4, "heating to 298 K": 3.2}, "PBE0-D3(BJ)_entropy_at_298_K_J_per_mol_K": 144, "ωB97M-V_Gibbs_energy_at_1_bar_kJ_per_mol": {"298 K": 8, "500 K": -22, "700 K": -52}, "D3(BJ)_dispersion's_part_of_PBE0's_value_kJ_per_mol": 6.6}, "barrier": {"path": "One step, in the reactant's spin, in which a hydrogen moves from the alkyl group's second carbon to the ligand's donor atom, whose bond to that group breaks. No other mechanism was searched, and one may be faster.", "search": "It's the lowest found in 24 tries with the learned potential OrbMol-v2, refined in PBE0-D3(BJ). It was followed downhill to both sides in PBE0-D3(BJ) too.", "check_against_measurements": "This kind of step is unchecked, as the check had no such case. A check on 9 measured activation energies (of β-hydride elimination from alkyls of B, Al and Ga, and of the decay of SiH4, Si2H6 and GeH4) missed its marks, as only 5 gave a saddle in PBE0. With ωB97M-V added for such saddles, 9 of the same cases give one, and ωB97M-V is off by a mean of 10 kJ/mol (6.3%), and most on Si2H6, whose saddle lies under its products. Its changes between like molecules are 83% off, and too few are clear for a verdict.", "from_the_separate_reactants_to_the_saddle_without_tunnelling": {"enthalpy_at_298_K_kJ_per_mol": {"ωB97M-V": 251.2, "PBE0-D3(BJ)": 243.8, "r²SCAN-D4": 235.9, "ωB97M(2)": 253.6, "CCSD(T)": 253.8}, "agreement": "The 5 values agree on its sign. They span 18 kJ/mol, or 7% of ωB97M-V's.", "its_parts_kJ_per_mol": {"ωB97M-V electronic energy": 271.2, "spin–orbit shift": -0.1, "PBE0-D3(BJ) zero-point energy": -20.7, "heating to 298 K": 0.8}, "PBE0-D3(BJ)_entropy_at_298_K_J_per_mol_K": 0, "ωB97M-V_Gibbs_energy_at_1_bar_kJ_per_mol": {"298 K": 251, "500 K": 251, "700 K": 251}, "D3(BJ)_dispersion's_part_of_PBE0's_value_kJ_per_mol": 0.1}, "saddle_in_PBE0-D3(BJ)": {"imaginary_wavenumber_cm⁻¹": 1371, "breaking": [{"bond": "C–H", "length_Å": 1.6, "order": 0.31}, {"bond": "O–C", "length_Å": 1.641, "order": 0.66}], "forming": [{"bond": "O–H", "length_Å": 1.119, "order": 0.51}], "moving_hydrogen's_intrinsic_charge_e": 0.34, "centre's_intrinsic_charge_e": 0.8, "atoms_Å": "In 0.000 0.000 0.000; H -1.411 -0.339 -0.903; H 0.271 0.641 1.565; C 3.705 -1.064 -2.007; C 3.338 -0.467 -0.756; O 1.715 -0.476 -1.001; H 4.153 -0.429 -2.762; H 2.111 -0.934 -1.941; H 4.050 -2.092 -1.998; H 3.554 0.588 -0.600; H 3.453 -1.051 0.153"}}, "rates": {"method": "Transition-state theory for this one path, with no tunnelling or recrossing. It's capped where the step or its reverse would outrun the collisions of hard spheres 5 Å across. It's the forward rate alone, in the high-pressure limit, so a small molecule at a reactor's pressure can be far slower, and a surface far faster. The rates aren't checked against measurements, and an error of 10 kJ/mol changes one 8-fold at 300 °C. The methods share their entropies, whose error can be tenfold too, and isn't in the spread.", "200 °C": {"log10_of_the_rate_per_s": {"ωB97M-V": -14.7, "PBE0-D3(BJ)": -13.9, "r²SCAN-D4": -13.0, "ωB97M(2)": -15.0, "CCSD(T)": -15.0}, "spread_across_methods_in_powers_of_ten": 2.0, "in_ωB97M-V": {"set_by": "the saddle", "ΔH_kJ_per_mol": 252, "log10_of_the_prefactor_of_exp(−ΔH/RT)_per_s": 13.1}}, "300 °C": {"log10_of_the_rate_per_s": {"ωB97M-V": -9.8, "PBE0-D3(BJ)": -9.1, "r²SCAN-D4": -8.4, "ωB97M(2)": -10.0, "CCSD(T)": -10.0}, "spread_across_methods_in_powers_of_ten": 1.6, "in_ωB97M-V": {"set_by": "the saddle", "ΔH_kJ_per_mol": 253, "log10_of_the_prefactor_of_exp(−ΔH/RT)_per_s": 13.2}}, "400 °C": {"log10_of_the_rate_per_s": {"ωB97M-V": -6.3, "PBE0-D3(BJ)": -5.7, "r²SCAN-D4": -5.1, "ωB97M(2)": -6.5, "CCSD(T)": -6.5}, "spread_across_methods_in_powers_of_ten": 1.4, "in_ωB97M-V": {"set_by": "the saddle", "ΔH_kJ_per_mol": 253, "log10_of_the_prefactor_of_exp(−ΔH/RT)_per_s": 13.3}}}, "species": [{"species": "InH2(OEt)", "name": "ethoxodihydridoindium", "formula": "C2H7InO", "spin": "singlet", "starts_relaxed": {"by the learned potential": 32, "by DFT, until clearly higher": 3}, "in_PBE0-D3(BJ)": {"bonds_to_the_centre": [{"ligand": "H", "count": 1, "distances_Å": {"In–H": 1.715}, "bond_order": 0.91, "relaxed_force_constant_N_per_m": 193, "ligand's_intrinsic_charge_e": -0.18}, {"ligand": "H", "count": 1, "distances_Å": {"In–H": 1.704}, "bond_order": 0.93, "relaxed_force_constant_N_per_m": 203, "ligand's_intrinsic_charge_e": -0.17}, {"ligand": "OEt", "count": 1, "distances_Å": {"In–O": 1.989}, "bond_order": 0.8, "relaxed_force_constant_N_per_m": 287, "ligand's_intrinsic_charge_e": -0.49}], "angles_degrees": {"H–In–H": [136], "H–In–O": [112]}, "centre's_charge_e": {"intrinsic": 0.84, "Bader": 1.32}, "dipole_moment_D": 1.55, "highest_filled_level_eV": -7.35, "orbital_gap_eV": 5.8, "zero_point_energy_kJ_per_mol": 213.7, "entropy_at_298_K_J_per_mol_K": 352, "strongest_harmonic_infrared_bands_[cm⁻¹,km/mol]": [[531, 318], [1144, 171], [1833, 110], [1876, 169], [2958, 70]], "atoms_Å": "In 0.000 0.000 0.000; H 0.011 1.641 0.498; H -1.056 -1.005 -0.883; C 2.530 -0.860 2.811; C 2.632 -0.392 1.374; O 1.638 -0.972 0.573; H 3.345 -0.452 3.414; H 2.574 -1.949 2.858; H 1.584 -0.539 3.255; H 2.594 0.708 1.348; H 3.611 -0.678 0.967"}}, {"species": "InH2(OH)", "name": "dihydrido(hydroxo)indium", "formula": "H3InO", "spin": "singlet", "starts_relaxed": {"by the learned potential": 24, "by DFT, until clearly higher": 3}, "in_PBE0-D3(BJ)": {"bonds_to_the_centre": [{"ligand": "H", "count": 2, "distances_Å": {"In–H": 1.706}, "bond_order": 0.93, "relaxed_force_constant_N_per_m": 202, "ligand's_intrinsic_charge_e": -0.17}, {"ligand": "OH", "count": 1, "distances_Å": {"In–O": 1.994}, "bond_order": 0.83, "relaxed_force_constant_N_per_m": 290, "ligand's_intrinsic_charge_e": -0.5}], "angles_degrees": {"H–In–H": [134], "H–In–O": [111, 115]}, "centre's_charge_e": {"intrinsic": 0.86, "Bader": 1.32}, "dipole_moment_D": 1.9, "highest_filled_level_eV": -8.27, "orbital_gap_eV": 6.74, "zero_point_energy_kJ_per_mol": 65.2, "entropy_at_298_K_J_per_mol_K": 276, "strongest_harmonic_infrared_bands_[cm⁻¹,km/mol]": [[406, 94], [541, 311], [793, 81], [1835, 144], [1873, 155]], "atoms_Å": "In 0.000 0.000 0.000; H 0.230 0.297 -1.664; H 0.142 0.962 1.413; O -0.554 -1.888 0.318; H -0.696 -2.103 1.240"}}, {"species": "C2H4", "name": "ethylene", "formula": "C2H4", "smiles": "C=C", "spin": "singlet"}], "run_times": ["search over shapes, conformers and spins, with the learned potential OrbMol-v2, 3 runs (5 to 11 atoms): 14 to 43 s each on 4 vCPUs (AMD EPYC).", "PBE0-D3(BJ) relaxations and vibrations, in the DFT code, 3 runs (5 to 11 atoms): 10 to 220 s each on 4 vCPUs (AMD EPYC).", "single points in four functionals, with PBE0's charges and bond orders, in the DFT code, 4 runs (5 to 11 atoms): 17 to 104 s each on 4 vCPUs (AMD EPYC).", "PBE0 single points without and with spin–orbit coupling, in the DFT code, 4 runs (5 to 11 atoms): 3 to 10 s each on 4 vCPUs (AMD EPYC, Intel Xeon).", "CCSD(T) in a triple-zeta basis, and MP2 in a quadruple-zeta one, in the DFT code, 2 runs (11 atoms): 34 s each on 16 vCPUs (AMD EPYC).", "CCSD(T) in a triple-zeta basis, and MP2 in a quadruple-zeta one, in the DFT code (5 atoms): 12 s on 8 vCPUs (AMD EPYC).", "CCSD(T) in a triple-zeta basis, and MP2 in a quadruple-zeta one, in the DFT code (6 atoms): 5 s on 4 vCPUs (AMD EPYC).", "search for the saddle point, with the learned potential OrbMol-v2 (11 atoms): 134 s on 4 vCPUs (AMD EPYC).", "PBE0-D3(BJ) saddle search and vibrations, in the DFT code (11 atoms): 397 s on 4 vCPUs (AMD EPYC)."]}